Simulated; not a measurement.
{"formula": "BaZn(CO3)2", "space_group": "R-3", "property": "effective masses", "method": {"name": "r²SCAN without spin–orbit coupling or phonons, as the bare bands' conductivity masses, averaged over each edge's carriers at 300 K", "program": "The DFT code and BoltzTraP2 26.3.1", "known_error": "We have no test on bands as narrow as its holes', whose masses depend strongly on the functional, and whose real carriers often hop as small polarons, while in our tests the electrons' masses of 12 semiconductors were 8% off HSE06's."}, "notes": ["A carrier's mass is the harmonic mean over directions.", "The distance to the next band is the least at one k-point, among the states within 0.1 eV of the edge.", "Coordinates of k are in the reciprocal axes of the conventional cell.", "The remaining notes are on the crystal's structure and ground state.", "The gap in r²SCAN is typically 20 to 30% too narrow, by our tests."], "caution": "Some of these results are doubtful; see the notes after them.", "structure": {"cell": {"a": 5.015, "c": 17.078}, "sites": [["Ba", "3a", 0, 0, 0], ["Zn", "3b", 0, 0, 0.5], ["C", "6c", 0, 0, 0.2378], ["O", "18f", 0.0442, 0.4673, 0.9069]], "relaxed_in": "r²SCAN", "starting_structure": "a calculated one, made by putting other elements into a structure from the Materials Project or the Crystallography Open Database and relaxing it with the learned potential PET-OMat"}, "values": {"electron_mass_mₑ": 0.79, "electron_masses_by_direction_mₑ": {"in the ab plane": 0.63, "along c": 1.6}, "electron_density_of_states_mass_mₑ": 0.84, "effective_density_of_conduction_states_at_300_K_per_cm3": 1.9e+19, "conduction_bottom_at": "zone-boundary point k = (0, 0, 1.5)", "distance_to_the_next_conduction_band_eV": 0.71, "hole_mass_mₑ": 9.2, "hole_masses_by_direction_mₑ": {"in the ab plane": 7.6, "along c": 16}, "hole_density_of_states_mass_mₑ": 21, "effective_density_of_valence_states_at_300_K_per_cm3": 2.5e+21, "valence_top_at": "zone-boundary point k = (0.5, 0, 0.5)", "distance_to_the_next_valence_band_eV": 0.01}, "ground_state": {"method": "r²SCAN", "program": "dft", "energy_above_hull_meV_per_atom": 25, "magnetic_order": "none"}, "notes_on_the_results": {"notes": ["HSE06 puts the valence top at zone-boundary point k = (0, 0, 1.5), so the holes' masses may differ from these."]}, "run_times": {"this_property": ["r²SCAN single point with band energies, 2 runs (10 atoms, 81 k-points): 10 s (bands at 78 k-points) and 16 s (bands at 145 k-points) on 4 vCPUs (AMD EPYC).", "r²SCAN single point with band energies, 3 runs (10 atoms, 81 k-points): from 10 s (bands at 300 k-points) to 10 s (bands at 320 k-points) on 16 vCPUs (AMD EPYC), summing to 30 s.", "BoltzTraP2, band interpolation and Boltzmann transport (10 atoms, 4 bands, 487 irreducible k-points): 16 s on 4 vCPUs (AMD EPYC).", "Together these used 11 vCPU-minutes."]}}